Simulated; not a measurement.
{"formula": "TaNbMo2", "space_group": "F-43m", "property": "orbital make-up of the electronic states", "method": {"name": "r²SCAN, with Löwdin's projections of the states", "program": "our DFT code", "known_error": "In our tests on 61 crystals, our DFT code and VASP agreed within 0.05 eV on a centre and 1 point on a share nine times in ten, but another choice of orbitals often changes a share by 10 to 60% of itself, and typically moves a centre by 0.1 eV, or by 0.3 for an early metal's d and 0.7 for a metal's p."}, "notes": ["Our DFT code projects the states on free atoms' orbitals, made orthogonal by Löwdin's method, and our own script averages over energy, so counts and shares are approximate.", "A shell's centre is the mean energy of the middle 80% of its filled states, over all its element's atoms, and its marks are the means around their 10% and 90% points. Its count includes its share of the bonds, so a formally empty shell has one too.", "Energies are from the Fermi level, and states are counted down to −17 eV. A shell may have gaps between its marks, so its centre is a mean and needn't be a level. Weight in a distant band can pull a mark far out, and the centre too.", "Densities of states are of both spins, and are converged to about 5%, except beside narrow peaks and in dips. Those at the Fermi level are averaged over about 0.1 eV, so beside a steep edge they take in its tail.", "The rest of the states lies in shells that aren't named, such as most elements' outer s, or in no orbital, as between the atoms. Most metals' empty p shells aren't projected on, so their neighbours' counts and shares take in part of that weight.", "These states are calculated without spin–orbit coupling, which would split Ta 5d."], "values": {"filled_shells": {"Ta 5d": {"electrons_per_atom": 3.9, "centre_eV": -1.97, "lower_mark_eV": -3.8, "upper_mark_eV": -0.4}, "Nb 4d": {"electrons_per_atom": 4.3, "centre_eV": -2.01, "lower_mark_eV": -4.0, "upper_mark_eV": -0.4}, "Mo 4d": {"electrons_per_atom": 5.2, "centre_eV": -2.19, "lower_mark_eV": -3.9, "upper_mark_eV": -0.6}}, "states_at_the_fermi_level_per_eV_per_atom": 0.64, "mean_states_per_eV_per_atom_in_ranges_from_the_fermi_level": {"−1.5 to 0 eV": 1.26, "−0.3 to 0 eV": 0.87, "0 to 0.3 eV": 0.54, "0 to 1.5 eV": 0.51}, "shares_at_the_fermi_level_percent": {"Mo 4d": 35, "Nb 4d": 25, "Ta 5d": 23, "the rest": 17}, "states_at_the_fermi_level_per_eV_per_atom_of_its_element": {"Ta 5d": 0.59, "Nb 4d": 0.63, "Mo 4d": 0.45}}, "structure": {"cell": {"a": 6.433}, "sites": [["Ta", "4a", 0, 0, 0], ["Nb", "4c", 0.25, 0.25, 0.25], ["Mo", "4b", 0.5, 0.5, 0.5], ["Mo", "4d", 0.75, 0.75, 0.75]], "relaxed_in": "r²SCAN", "starting_structure": "a calculated one from the Open Quantum Materials Database"}, "ground_state": {"method": "r²SCAN", "program": "our DFT code", "energy_above_hull_meV_per_atom": 79, "magnetic_order": "none"}, "notes_on_the_results": {"notes": ["Within 1.5 eV of the Fermi level the density of states, per eV and atom and averaged over about 0.1 eV, is highest (1.56) at −0.90 eV. It stays above half of that from −2.53 to −0.08 eV, which reaches beyond those 1.5 eV. Within 1.5 eV of the Fermi level it is lowest (0.34) at +0.75 eV.", "The remaining notes are on the crystal's structure and ground state.", "Another structure of this formula, one from OQMD in space group P4/mmm, lies 78 meV per atom below the crystal."]}, "run_times": {"this_property": ["Our DFT code, r²SCAN single point with density of states (4 atoms, 10×10×10 k-mesh, 18×18×18 k-mesh for the density of states): 40 s on 4 vCPUs (Intel Xeon)."]}}